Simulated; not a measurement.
{"formula": "CrSn2F6", "space_group": "P-1", "property": "magnetocrystalline anisotropy and orbital moments", "method": {"name": "r²SCAN with spin–orbit coupling, in the projected form, by second variation", "program": "dft", "known_error": "Our tests hardly cover such a crystal, and so don't give its error. r²SCAN has no unique form for spins that can tilt. On 60 random magnets with small cells, in the DFT code but with older PAW data and coarser k-meshes, the spin–orbit part in its multicollinear form, which we trust less, differed from the projected form's by a median of 21%, and had the other sign for 6. In the projected form, second variation came within 10% of self-consistent runs for 56 of the 58 of those that had both."}, "notes": ["These values belong to the calculated collinear order, which may well not be the real one, and another order would have others.", "In the calculated order, spins are opposed in all of the Cr–Cr pairs at 4.71 Å and in none at 5.23 Å. The real crystal's pattern can be another.", "Spin–orbit coupling is added to the collinear state by second variation. In r²SCAN the spin moments within atomic spheres are Cr ±3.09 μB. This calculation leaves out the U, so its moments and gap differ from the ground state's. Without spin–orbit coupling, and on a rough k-mesh, the gap is about 1.8 eV.", "None of the insulators with first-row d³ or high-spin d⁵ ions that we set against measurement had a measured anisotropy over 0.3 meV per magnetic atom. Where the calculated one was larger, PBE and r²SCAN have differed by as much as a factor of two or three.", "The anisotropy is for 0 K, and includes the dipolar energy. We haven't tested the orbital moments against measurements.", "The remaining notes are on the crystal's structure and ground state.", "In our tests on five chlorides and bromides, the gap in r²SCAN with a U was up to 1.5 eV too narrow. We have tested no fluoride, whose gap may be several eV too narrow.", "r²SCAN+U+rVV10 can choose the wrong magnetic order, or give one to a crystal that really has none."], "caution": "Some of these results are doubtful; see the notes after them.", "values": {"anisotropy_constant_MJ_per_m3": 0.45, "anisotropy_energy_meV_per_magnetic_atom": 0.39, "easy_axis": "[1 0.27 −0.17]", "hard_axis": "[−0.24 1 −0.74]", "direction_is_clear_of_the_known_error": null, "orbital_moments_μB": {"spins along [1 0.27 −0.17]": {"Cr": -0.034}, "spins along [−0.14 0.80 1]": {"Cr": -0.011}}}, "structure": {"cell": {"a": 4.71, "b": 5.232, "c": 6.031, "alpha": 70.01, "beta": 84.27, "gamma": 91.94}, "sites": [["Cr", "1a", 0, 0, 0], ["Sn", "2i", 0.334, 0.3601, 0.3089], ["F", "2i", -0.0705, 0.3056, 0.7147], ["F", "2i", -0.0539, 0.2236, 0.2103], ["F", "2i", 0.5567, 0.721, 0.0278]], "relaxed_in": "r²SCAN+U+rVV10 (U = 1 eV on Cr)", "starting_structure": "a calculated one from the Alexandria database"}, "ground_state": {"method": "r²SCAN+U+rVV10", "program": "dft", "energy_above_hull_meV_per_atom": 73, "magnetic_order": "antiferromagnetic", "kind_of_order_is_decided_in_this_method": false}, "notes_on_the_results": {"notes": ["These values may be far off, even in sign, since it is an insulator whose Cr has 4 of one spin's d orbitals, and none of the other's, over 80% full.", "The easiest direction comes out as [1 0.27 −0.17]. Spins along [−0.14 0.80 1] cost 0.386 meV per magnetic atom more, and along [−0.24 1 −0.74], the hardest, 0.442. The barrier between the first two is K = 0.45 MJ/m³.", "In meV per magnetic atom, the energy along [−0.14 0.80 1] less that along [1 0.27 −0.17] is made of +0.43 from spin–orbit coupling in second variation and −0.04 from the dipolar fields between the atoms (without a sample's shape). Half the change in each element's spin–orbit energy is Cr +0.43, Sn +0.01, F −0.01. That splits what two elements cause together equally between them, and would add up to the first part if second order were exact.", "Orbital moments are means over a site's atoms, projected on orthogonalised (Löwdin) atomic orbitals, in second variation, and positive where parallel to the atom's spin.", "The dipolar part is summed over the spin density of the run without spin–orbit coupling. It leaves out each atom's field on itself, taking an atom to be all the points that lie nearest to it. With touching spheres as the atoms, it would be −0.01 meV per magnetic atom, in place of −0.04.", "In its projected form, r²SCAN sees the spin density only along the direction that is being tested, so a tilt of the spins away from that direction has no exchange field.", "The finest k-mesh has 320 points, with a smearing of 0.05 eV. The directions are compared by their free energies at that smearing. The PAW data and the cutoff, of 627 eV, are the defaults of the DFT code.", "The remaining notes are on the crystal's structure and ground state.", "The crystal's relaxation moved far from the starting structure.", "The magnetic order is undecided, since the lowest states are too close to rank with confidence.", "The gap depends on the order: in r²SCAN+U+rVV10 and on the same k-points, another state, with a net moment of 4.0 μB per formula unit, has a gap that is 0.10 eV narrower."]}, "run_times": {"this_property": ["r²SCAN single point (18 atoms, 40 k-points, spin-polarised): 29 s on 4 vCPUs (Intel Xeon).", "NumPy and SciPy, dipolar sum over the spin density: 15 s on 4 vCPUs (Intel Xeon).", "r²SCAN single point with force-theorem magnetic anisotropy, continued from the converged state, 2 runs (18 atoms, 40 k-points, spin-polarised): 85 s and 5.0 min (320-point k-mesh for the non-self-consistent bands) on 4 vCPUs (Intel Xeon).", "Together these used 28 vCPU-minutes."]}}